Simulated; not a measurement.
{"formula": "Y8NTe4Se3", "space_group": "R-3m", "property": "orbital make-up of the electronic states", "method": {"name": "r²SCAN+rVV10, with Löwdin's projections of the states", "program": "our DFT code", "known_error": "In our tests on 61 crystals, our DFT code and VASP agreed within 0.05 eV on a centre and 1 point on a share nine times in ten, but another choice of orbitals often changes a share by 10 to 60% of itself, and typically moves a centre by 0.1 eV, or by 0.3 for an early metal's d and 0.7 for a metal's p."}, "notes": ["Our DFT code projects the states on free atoms' orbitals, made orthogonal by Löwdin's method, and our own script averages over energy, so counts and shares are approximate.", "A shell's centre is the mean energy of the middle 80% of its filled states, over all its element's atoms, and its marks are the means around their 10% and 90% points. Its count includes its share of the bonds, so a formally empty shell has one too.", "What a shell has below the lowest energy that is counted, as in the 2s bands of N, O and F, is left out, so its count can be short.", "Energies are from the Fermi level, and states are counted down to −12 eV, or −17 for Te 5s. A shell may have gaps between its marks, so its centre is a mean and needn't be a level. Weight in a distant band can pull a mark far out, and the centre too.", "Densities of states are of both spins, and are converged to about 5%, except beside narrow peaks and in dips. Those at the Fermi level are averaged over about 0.1 eV, so beside a steep edge they take in its tail.", "The rest of the states lies in shells that aren't named, such as most elements' outer s, or in no orbital, as between the atoms. Most metals' empty p shells aren't projected on, so their neighbours' counts and shares take in part of that weight.", "The d shell of Y is wide enough to take in part of the neighbours' states, so its weight in the filled states and at the Fermi level can be too high.", "These states are calculated without spin–orbit coupling, which would split Se 4p and Te 5p."], "structure": {"cell": {"a": 8.184, "c": 20.764}, "sites": [["Y", "6c", 0, 0, 0.2607], ["Y", "18h", 0.148, 0.852, 0.0663], ["N", "3a", 0, 0, 0], ["Te", "3b", 0, 0, 0.5], ["Te", "9d", 0.5, 0, 0.5], ["Se", "9e", 0.5, 0, 0]], "relaxed_in": "r²SCAN+rVV10", "starting_structure": "a calculated one from the Alexandria database"}, "values": {"filled_shells": {"Y 4d": {"electrons_per_atom": 2.0, "centre_eV": -3.1, "lower_mark_eV": -5.8, "upper_mark_eV": -0.3}, "N 2p": {"electrons_per_atom": 4.1, "centre_eV": -4.1, "lower_mark_eV": -4.6, "upper_mark_eV": -3.8}, "Te 5s": {"electrons_per_atom": 1.6, "centre_eV": -12.46, "lower_mark_eV": -13.0, "upper_mark_eV": -11.3}, "Te 5p": {"electrons_per_atom": 4.6, "centre_eV": -4.03, "lower_mark_eV": -5.6, "upper_mark_eV": -2.5}, "Se 4p": {"electrons_per_atom": 4.5, "centre_eV": -5.28, "lower_mark_eV": -6.2, "upper_mark_eV": -4.1}}, "states_at_the_fermi_level_per_eV_per_atom": 0.38, "mean_states_per_eV_per_atom_in_ranges_from_the_fermi_level": {"−1.5 to 0 eV": 0.28, "−0.3 to 0 eV": 0.33, "0 to 0.3 eV": 0.26, "0 to 1.5 eV": 0.61}, "shares_at_the_fermi_level_percent": {"Y 4d": 84, "Te 5p": 7, "Se 4p": 2, "N 2p": 1, "the rest": 7}, "states_at_the_fermi_level_per_eV_per_atom_of_its_element": {"Y 4d": 0.63, "N 2p": 0.043, "Te 5s": 0.005, "Te 5p": 0.099, "Se 4p": 0.044}}, "ground_state": {"method": "r²SCAN+rVV10", "program": "our DFT code", "energy_above_hull_meV_per_atom": 85, "magnetic_order": "none"}, "notes_on_the_results": {"notes": ["Within 1.5 eV of the Fermi level the density of states, per eV and atom and averaged over about 0.1 eV, is highest (0.87) at the upper end of that range. Within 1.5 eV of the Fermi level it is lowest (0.094) at the lower end of that range."]}, "run_times": {"this_property": ["Our DFT code, r²SCAN+rVV10 single point with density of states (16 atoms, 6×6×6 k-mesh, 10×10×10 k-mesh for the density of states): 34 s on 16 vCPUs (AMD EPYC)."]}}